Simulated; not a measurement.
{"formula": "HfO(SO4)", "space_group": "Pnma", "property": "dielectric response", "method": {"name": "r²SCAN perturbation theory, at 0 K", "program": "dft"}, "notes": ["The indices and the reflectance, at normal incidence, hold well below the gap and above the vibrations, and the polarisability is by Clausius and Mossotti's relation. A single permittivity is a mean over directions, and the single index and the reflectance follow from the mean electronic permittivity. The principal indices are listed lowest first, and the birefringence is their spread.", "Tensors have x along a and y in the plane of a and b, and a Born tensor is that of the atom at its site's listed position, with a row for each direction of the field. An element's sites are numbered in the structure's order.", "The listed frequencies are harmonic, at Γ and transverse, with each degenerate set given once, and a negative one is imaginary. Stability away from Γ wasn't calculated.", "The values leave out spin–orbit coupling.", "The remaining notes are on the crystal's structure and ground state.", "The gap in r²SCAN is typically 20 to 30% too narrow, by our tests."], "structure": {"cell": {"a": 11.591, "b": 5.527, "c": 6.923}, "sites": [["Hf", "4c", 0.0606, 0.25, 0.1619], ["S", "4c", 0.3461, 0.25, 0.9737], ["O", "4a", 0, 0, 0], ["O", "4c", 0.2247, 0.25, 0.037], ["O", "4c", 0.4191, 0.25, 0.1483], ["O", "8d", 0.1323, 0.5304, 0.3617]], "relaxed_in": "r²SCAN", "starting_structure": "a guess, made by putting other elements into another crystal's structure, and relaxing or resizing it with learned potentials"}, "values": {"static_permittivity": null, "electronic_permittivity": 2.76, "ionic_permittivity": null, "refractive_index": 1.66, "principal_refractive_indices": [1.631, 1.649, 1.701], "birefringence": 0.07, "reflectance_below_the_gap": 0.062, "electronic_polarisability_Å3_per_formula_unit": 9.78, "static_permittivity_tensor": null, "electronic_permittivity_tensor": [[2.66, 0, 0], [0, 2.89, 0], [0, 0, 2.72]], "born_charges_e": [{"site": "Hf", "mean": 5.64, "tensor": [[5.08, 0, 0.06], [0, 6.41, 0], [0.07, 0, 5.42]]}, {"site": "S", "mean": 4.49, "tensor": [[4.8, 0, -0.15], [0, 4.13, 0], [-0.02, 0, 4.54]]}, {"site": "O1", "mean": -2.55, "tensor": [[-1.49, -0.97, -0.81], [-1.36, -3.8, -2.17], [-0.83, -1.57, -2.35]]}, {"site": "O2", "mean": -2.02, "tensor": [[-3.85, 0, 1.11], [0, -0.94, 0], [0.91, 0, -1.29]]}, {"site": "O3", "mean": -1.94, "tensor": [[-2.19, 0, -1.34], [0, -0.93, 0], [-1.54, 0, -2.69]]}, {"site": "O4", "mean": -1.81, "tensor": [[-1.18, -0.53, -0.4], [-0.48, -2.43, -1.09], [-0.37, -1.18, -1.82]]}], "infrared_active_frequencies_cm-1": [-43, 69, 106, 137, 147, 148, 160, 162, 192, 196, 216, 222, 225, 253, 284, 338, 342, 411, 425, 426, 609, 612, 615, 628, 632, 689, 890, 898, 1093, 1103, 1105, 1108, 1159, 1204, 1233], "permittivity_that_each_adds": null, "other_optical_frequencies_cm-1": [-59, -20, 7, 41, 73, 83, 93, 97, 105, 114, 128, 142, 164, 173, 178, 182, 219, 220, 229, 230, 237, 240, 253, 285, 418, 428, 432, 432, 438, 608, 610, 612, 613, 614, 632, 637, 690, 1095, 1101, 1112, 1119, 1122, 1164, 1165, 1170, 1273], "highest_polar_longitudinal_frequency_cm-1": 1284}, "ground_state": {"method": "r²SCAN", "program": "dft", "energy_above_hull_meV_per_atom": 8, "magnetic_order": "none"}, "notes_on_the_results": {"notes": ["The static permittivity is too unsure to count as a result. A vibration at Γ is imaginary, at 59i cm⁻¹, so in r²SCAN the crystal would distort, unless zero-point motion or heat holds it. The ions' response holds only at a minimum. Moving the atoms along the vibration at 59i cm⁻¹ would lower the space group to P2_12_12_1. From the electrons and the real vibrations alone, the static permittivity would be 7.63 along a, 11.3 along b and 7.88 along c, with a mean of 8.93.", "The lowest optical vibration's kinetic energy is 97% O, and the highest one's 62% O and 38% S.", "By site, the lowest vibration's kinetic energy is 55% O4 and 35% O1.", "The structure's symmetry forbids piezoelectricity."], "on_the_method": {"known_error": "In our tests against measurements, in r²SCAN, electronic permittivities under 5, in transition metals' compounds, were typically 10% off (4 crystals)."}}, "run_times": {"this_property": ["r²SCAN DFPT Γ-point phonons, permittivity and Born charges with their ground state (28 atoms, 24 k-points, further k-points of its own for the field's response): 90 s on 16 vCPUs (AMD EPYC)."]}}